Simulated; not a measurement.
{"formula": "Nb3PoAt7", "space_group": "P3m1", "property": "orbital make-up of the electronic states", "method": {"name": "r²SCAN+rVV10, with Löwdin's projections of the states", "program": "our DFT code", "known_error": "In our tests on 61 crystals, our DFT code and VASP agreed within 0.05 eV on a centre and 1 point on a share nine times in ten, but another choice of orbitals often changes a share by 10 to 60% of itself, and typically moves a centre by 0.1 eV, or by 0.3 for an early metal's d and 0.7 for a metal's p."}, "notes": ["Our DFT code projects the states on free atoms' orbitals, made orthogonal by Löwdin's method, and our own script averages over energy, so counts and shares are approximate.", "A shell's centre is the mean energy of the middle 80% of its filled states, over all its element's atoms, and its marks are the means around their 10% and 90% points. Its count includes its share of the bonds, so a formally empty shell has one too.", "Energies are from the valence-band top, and states are counted down to −17 eV. A shell may have gaps between its marks, so its centre is a mean and needn't be a level. Weight in a distant band can pull a mark far out, and the centre too.", "The shares of the highest filled and the lowest empty state are means over any states that are degenerate with them. Those within 0.3 eV can differ, since a flatter band nearby can outweigh that state.", "The rest of the states lies in shells that aren't named, such as most elements' outer s, or in no orbital, as between the atoms. Most metals' empty p shells aren't projected on, so their neighbours' counts and shares take in part of that weight.", "These states are calculated without spin–orbit coupling, which would split At 6p and Po 6p, and could mix or swap the make-up of the band edges.", "The remaining notes are on the crystal's structure and ground state.", "Nearly all the compounds of At and Po from which the hull is built are copies of like elements' compounds, so a missing competing phase is likelier than usual.", "Spin–orbit coupling, left out unless a result names it, is strong in At. In our r²SCAN tests it raised four astatides' formation energies by 0.2 eV per At atom, lowered KAtF₄'s by as much, and narrowed the astatides' gaps by up to 0.9 eV.", "Without spin–orbit coupling, the gap in r²SCAN+rVV10 of a compound of Pb, Bi or Po can be far wider than the real one, as it is in PbTe and Bi₂Te₃.", "With spin–orbit coupling a gap in r²SCAN+rVV10 is usually too narrow, so it needn't be nearer the real one than the gap without."], "structure": {"cell": {"a": 7.87, "c": 7.161}, "sites": [["Nb", "3d", 0.1293, 0.8707, 0], ["Po", "1a", 0, 0, 0.3036], ["At", "1b", "1/3", "2/3", 0.7868], ["At", "3d", 0.5019, 0.4981, 0.2245], ["At", "3d", 0.8297, 0.1703, 0.7331]], "relaxed_in": "r²SCAN+rVV10", "starting_structure": "a guess, made by putting other elements into another crystal's structure, with its cell estimated from like compounds, by learned potentials and a fit to DFT's volumes"}, "values": {"filled_shells": {"Nb 4d": {"electrons_per_atom": 4.2, "centre_eV": -1.91, "lower_mark_eV": -5.3, "upper_mark_eV": -0.2}, "Po 6p": {"electrons_per_atom": 4.1, "centre_eV": -2.43, "lower_mark_eV": -4.4, "upper_mark_eV": -0.9}, "At 6p": {"electrons_per_atom": 5.1, "centre_eV": -2.84, "lower_mark_eV": -4.6, "upper_mark_eV": -1.0}}, "shares_within_0.3_eV_of_the_valence_band_top_percent": {"Nb 4d": 72, "At 6p": 20, "Po 6p": 5, "the rest": 3}, "shares_within_0.3_eV_of_the_conduction_band_bottom_percent": {"Nb 4d": 70, "At 6p": 26, "Po 6p": 1, "the rest": 4}, "shares_of_the_highest_filled_state_percent": {"Nb 4d": 57, "At 6p": 36, "Po 6p": 4, "the rest": 2}, "shares_of_the_lowest_empty_state_percent": {"Nb 4d": 77, "At 6p": 18, "Po 6p": 1, "the rest": 4}}, "ground_state": {"method": "r²SCAN+rVV10", "program": "our DFT code", "energy_above_hull_meV_per_atom": 0, "magnetic_order": "none"}, "notes_on_the_results": {"notes": ["The remaining notes are on the crystal's structure and ground state.", "Spin–orbit coupling takes the ground state's density of states at the Fermi level from 0.00 to 0.08 per eV per atom."]}, "run_times": {"this_property": ["Our DFT code, r²SCAN+rVV10 single point with density of states (11 atoms, 100 k-points, 8×8×8 k-mesh for the density of states): 97 s on 16 vCPUs (Intel Xeon)."]}}